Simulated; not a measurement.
{"formula": "Bi2NiTcO6", "space_group": "P2_1/c", "property": "magnetic ordering temperature, exchange couplings and magnons", "method": {"name": "r²SCAN linear response, with a classical Monte Carlo", "program": "The DFT code and UppASD 6.0.2"}, "notes": ["These values belong to the calculated collinear order, which may well not be the real one, and another order would have others.", "The spins are turned slightly, with all the electrons free to relax, and the energy is mapped on E = −Σ J e·e over pairs of unit vectors, so a positive J favours parallel spins.", "In a ferrimagnet the Curie–Weiss temperature describes only the susceptibility far above the transition, and says little about the transition itself.", "The response leaves out the U with which the crystal was relaxed.", "The Curie–Weiss temperature is much rougher than an ordering temperature, and can have the wrong sign where couplings compete.", "A coupling's neighbours are the number of such pairs that an atom of its first site has, on average.", "The values leave out spin–orbit coupling.", "The remaining notes are on the crystal's structure and ground state.", "With spin–orbit coupling a gap in r²SCAN+U is usually too narrow, so it needn't be nearer the real one than the gap without.", "r²SCAN+U can choose the wrong magnetic order, or give one to a crystal that really has none."], "caution": "The crystal's structure or ground state is in some doubt; see the notes after the results.", "structure": {"cell": {"a": 5.445, "b": 5.76, "c": 9.547, "beta": 124.96}, "sites": [["Bi", "4e", 0.2579, 0.0528, 0.7481], ["Ni", "2a", 0, 0, 0], ["Tc", "2d", 0.5, 0, 0.5], ["O", "4e", 0.1464, 0.0331, 0.2532], ["O", "4e", 0.2337, 0.6857, 0.0444], ["O", "4e", 0.3693, 0.201, 0.0508]], "relaxed_in": "r²SCAN+U (U = 2.4 eV on Ni)", "starting_structure": "a calculated one from the Alexandria database"}, "values": {"curie_temperature_K": 71, "mean_field_temperature_K": 113, "curie_weiss_temperature_K": -144, "model_keeps_the_order": true, "magnon_bandwidth_meV": 36, "spin_wave_stiffness_meV_Å2": 196, "exchange_stiffness_pJ_per_m": 0.64, "mean_spins_with_what_they_induce_μB": {"Ni": 1.88, "Tc": 2.88}, "chief_couplings": [{"pair": "Ni–Tc", "distance_Å": 3.91, "neighbours": 2, "spins": "opposed", "J_meV": -5.85}, {"pair": "Ni–Tc", "distance_Å": 3.96, "neighbours": 4, "spins": "opposed", "J_meV": -5.67}, {"pair": "Tc–Tc", "distance_Å": 5.45, "neighbours": 2, "spins": "parallel", "J_meV": 1.63}, {"pair": "Tc–Tc", "distance_Å": 5.57, "neighbours": 8, "spins": "parallel", "J_meV": -1.18}, {"pair": "Tc–Tc", "distance_Å": 5.76, "neighbours": 2, "spins": "parallel", "J_meV": -1.38}]}, "ground_state": {"method": "r²SCAN+U", "program": "dft", "energy_above_hull_meV_per_atom": 32, "magnetic_order": "ferrimagnetic", "kind_of_order_is_decided_in_this_method": false}, "notes_on_the_results": {"notes": ["In this calculation it is an insulator.", "All of one atom's couplings add up to: Ni +32.7, Tc +25.0 meV. In such a sum each counts as positive where it favours this order. The model fades them out between 7 and 14 Å, and each sum is of the faded ones, though the chief couplings are given whole. In the model, parallel spins lie 34 meV per spin above this order, with the structure held.", "In the model this order is stable against every small turn, so no spiral, canting or other order lies lower.", "The magnons are from linear spin-wave theory without anisotropy. Their stiffness is the geometric mean of three principal values that run from 140 to 300 meV Å².", "The response is on a k-mesh of 72 points, with a smearing of 0.05 eV.", "Moments on 4d and 5d elements, here Tc, often shrink when they're turned far, which this model leaves out.", "With the same couplings, quantum spins that all had one S would have mean-field and Curie–Weiss temperatures (S + 1)/S times as large as these classical ones. But the model's moments differ in size, and if the real spins do too, no such factor holds.", "For Cr, Mn, Fe and Ni, r²SCAN's couplings are usually too strong (judging by Alaei et al., arXiv:2504.15764). Classical spins order too low, which partly hides that in the temperature.", "The remaining notes are on the crystal's structure and ground state.", "The magnetic order is undecided, since the lowest states are too close to rank with confidence.", "The gap depends on the order: in r²SCAN+U and on the same k-points, another state, with opposed spins and no net moment, has a gap that is 0.39 eV wider.", "The crystal has moments on Tc, which has no U, and in our tests on such compounds the gap in r²SCAN+U was typically a third of HSE06's."]}, "run_times": {"this_property": ["r²SCAN single point (20 atoms, 72 k-points, spin-polarised, light settings): 11 s on 16 vCPUs (Intel Xeon).", "r²SCAN single point with exchange couplings (20 atoms, 72 k-points, spin-polarised): 2.8 min on 16 vCPUs (Intel Xeon).", "UppASD, classical Heisenberg Monte Carlo temperature scan with the model's ground state and spin waves (4 spins and 364 couplings per cell, supercells of some thousands of spins): 1.8 min on 2 vCPUs (Intel Xeon).", "Together these used 52 vCPU-minutes."]}}